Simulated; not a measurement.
{"formula": "ZnCo2O4", "space_group": "Fd-3m", "property": "the optical frequencies, with the atoms that move in each", "method": {"name": "lattice dynamics at Γ, starting from the crystal as relaxed in r²SCAN+rVV10", "program": "our DFT code", "run_in": "r²SCAN+rVV10", "as_run": ["Our DFT code calculated the vibrations at Γ from displacements in r²SCAN+rVV10, for the relaxed crystal."], "in_general": "The harmonic frequencies at the zone centre of the primitive cell are calculated in the ground state's own method and magnetic order, for a metal or an insulator. They leave out the longitudinal shift, anharmonicity and the rest of the zone, so they can't show that a crystal is stable. Against 15 or more crystals' measurements, r²SCAN's and HSE06's highest frequency was typically 2 or 3% off, more if soft. Our DFT code gives the force constants, or VASP the forces on displaced atoms, from which our own scripts take them. The scripts impose the crystal's symmetry and the acoustic sum rule, and find the modes."}, "notes": ["Our DFT code calculated the vibrations at Γ from displacements in r²SCAN+rVV10, for the relaxed crystal."], "values": {"lowest_optical_vibration_at_Γ_in_cm⁻¹": 185, "highest_vibration_at_Γ_without_the_longitudinal_shift_in_cm⁻¹": 732}, "structure": {"origin_choice": 2, "cell": {"a": 8.039}, "sites": [["Zn", "8a", 0.125, 0.125, 0.125], ["Co", "16d", 0.5, 0.5, 0.5], ["O", "32e", 0.264, 0.264, 0.264]], "relaxed_in": "r²SCAN+rVV10", "starting_structure": "a calculated one from the Materials Project"}, "notes_on_the_results": {"notes": ["Optical vibrations at Γ in cm⁻¹, each with the element that has the largest share of its kinetic energy: 185 (×3, 94% Zn), 205 (×3, 64% Zn), 244 (×3, 76% Co), 377 (×2, 97% Co), 398 (×3, 83% Co), 473 (×3, 100% O), 489 (100% Co), 503 (×2, 100% O), 537 (×3, 76% O), 538 (×2, 97% O), 540 (×3, 97% O), 587 (×3, 70% O), 641 (×3, 98% O), 673 (×3, 85% O), 708 (100% O), 732 (100% O). In a polar crystal these are the transverse frequencies.", "Each element's frequency in cm⁻¹, if one of its atoms moved in every primitive cell, all in step, with the other atoms held, as a root mean square over sites and directions: Zn 221, Co 388 and O 558. The root mean square of all the frequencies at Γ, with the three acoustic ones as zero, is 477 cm⁻¹."]}, "run_times": {"this_calculation": ["Our DFT code, r²SCAN+rVV10 finite-difference Γ-point phonons with their ground state (14 atoms, 5×5×5 k-mesh): 16 s on 16 vCPUs (Intel Xeon)."]}}